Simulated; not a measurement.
{"formula": "V6Mo5Sn", "space_group": "Immm", "property": "optical response and colour of a metal", "method": {"name": "r²SCAN", "program": "dft", "known_error": "In our tests on 21 metals, its reflectance near 633 nm missed the measured one by 4 percentage points in the median, but by 19 to 28 in copper, TiN and AuAl₂, and in an earlier test by 38 in VN."}, "notes": ["The spectrum is that of independent particles, without local fields or spin–orbit coupling. The free electrons' damping isn't calculated, but taken as 0.1 eV. The transitions between bands are smeared by 0.1 eV, and their lifetimes, which would smooth peaks and dips, are left out.", "A reflectance is a flat surface's at normal incidence, and the colour is that of its mirror reflection in daylight. They and ε are means over polarisations. The film is free-standing and has that mean ε, and the sunlight is AM1.5G. The sphere is far smaller than the wavelength, and a value for a range is a mean over photon energy. The dip is the lowest clear local minimum from 390 to 750 nm, and its place is only rough.", "The lowest plasmon is taken as the first energy at which ε₁ rises through zero with an ε₂ under 2, or under 5 if that zero is sharp. The strongest peak of energy loss can lie far higher. Over 8 eV ε₁ often grazes zero, so the plasmon can be many eV wide, and another zero could have counted. Its energy hasn't been tested against measurement."], "values": {"unscreened_plasma_energy_of_free_electrons_eV": 3.47, "least_unscreened_plasma_energy_over_polarisations_eV": 3.34, "polarisation_of_plasmon_and_onset": "none, as they are those of the mean ε", "lowest_plasmon_eV": 22.31, "interband_onset_eV": null, "reflectance_percent": {"450 nm": 58, "550 nm": 57, "633 nm": 61, "650 nm": 62}, "permittivity_at_633_nm": {"ε1": -1.8, "ε2": 30}, "dip_in_reflectance": {"wavelength_nm": 400, "reflectance_percent": 56}, "interband_ε2": {"0.5 eV": 98, "0.75 eV": 80, "1 eV": 62, "1.25 eV": 51, "1.5 eV": 44, "2 eV": 29, "3 eV": 24, "5 eV": 13}, "plasmonic_quality_−ε1/ε2_at_633_nm": 0.06, "colour_CIELAB": {"L*": 81, "a*": 2, "b*": 0, "C*": 2}, "sunlight_absorbed_by_an_opaque_piece_percent": 36, "daylight_through_a_10_nm_film_percent": 15, "width_of_hyperbolic_range_eV": 0.0, "absorption_of_a_small_sphere_in_water_um2_per_um3": {"400 to 700 nm": 9.6, "700 to 1350 nm": 3.1}, "mean_interband_ε2_from_800_to_2500_nm": 65}, "structure": {"cell": {"a": 4.353, "b": 6.198, "c": 13.088}, "sites": [["V", "4g", 0, 0.2295, 0], ["V", "8l", 0, 0.257, 0.3279], ["Mo", "2b", 0, 0.5, 0.5], ["Mo", "4i", 0, 0, 0.169], ["Mo", "4j", 0.5, 0, 0.3387], ["Sn", "2c", 0.5, 0.5, 0]], "relaxed_in": "r²SCAN", "starting_structure": "a guess, made by putting other elements into another crystal's structure, and relaxing or resizing it with learned potentials"}, "ground_state": {"method": "r²SCAN", "program": "dft", "energy_above_hull_meV_per_atom": 26, "magnetic_order": "none"}, "notes_on_the_results": {"notes": ["The free electrons' plasma energy is 3.47 eV (3.5 along a, 3.6 along b and 3.3 along c). The mean ε₁ first rises through zero at 0.53 eV, but with an ε₂ of 103 that is too damped to count as a plasmon. The lowest zero that is sharp, or has little loss, is the plasmon at 22.31 eV.", "The mean ε₂ of the transitions between bands is already over 1 at 0.3 eV, the lowest energy that is looked at, so no onset is given. A clear window, in which it stays under 1 just above the plasmon, is looked for only where the plasmon lies under 5 eV.", "The absorption of a small sphere of it in water has no strong, clear peak between 0.5 and 5 eV, but rises to 31 μm² per μm³ by 5 eV. The sphere's plasmon needs ε₁ near −3.5 and a small ε₂.", "From 0.63 eV to 1.43 eV, ε₁ is negative for one polarisation and positive for another, and that is the widest of several such stretches. But to count as hyperbolic it has to be larger in size than ε₂ in both, and no such range is 0.05 eV wide. Within that stretch it comes nearest at 0.80 eV, where ε is −11 + 84i along a, 3.8 + 72i along b and 11 + 82i along c."]}, "run_times": {"this_property": ["r²SCAN single point with independent-particle optics (12 atoms, 320 k-points, 160-point k-mesh for the optics, 192 bands, k·p interpolation between the k-points): 2.8 min on 4 vCPUs (AMD EPYC)."]}}